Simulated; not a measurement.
{"formula": "CuO", "space_group": "C2/m", "property": "magnetocrystalline anisotropy and orbital moments", "method": {"name": "r²SCAN with spin–orbit coupling, by second variation with a local stand-in for r²SCAN's exchange–correlation kernel in the spins' response", "program": "dft", "known_error": "On insulators with first-row d³ or high-spin d⁵ ions in our tests, it missed the measured anisotropy by up to 0.35 meV per magnetic atom."}, "notes": ["These values belong to the calculated collinear order, which may well not be the real one, and another order would have others.", "The finest k-mesh has 4,096 points, with 55 empty bands and a smearing of 0.1 eV.", "The remaining notes are on the crystal's structure and ground state.", "In our tests on ten oxides and oxychlorides of divalent Cu, the gap in r²SCAN with a U missed measured ones by 0.4 eV on average, and was from 1.0 too narrow to 0.4 too wide.", "r²SCAN+U can choose the wrong magnetic order, or give one to a crystal that really has none."], "caution": "Some of these results are doubtful; see the notes after them.", "values": {"anisotropy_constant_MJ_per_m3": null}, "structure": {"cell": {"a": 5.459, "b": 2.867, "c": 5.524, "beta": 114.92}, "sites": [["Cu", "2a", 0, 0, 0], ["Cu", "2d", 0, 0.5, 0.5], ["O", "4i", 0.1712, 0, 0.7596]], "relaxed_in": "r²SCAN+U (U = 3 eV on Cu)", "starting_structure": "a calculated one from the Alexandria database"}, "ground_state": {"method": "r²SCAN+U", "program": "dft", "energy_above_hull_meV_per_atom": 77, "magnetic_order": "antiferromagnetic"}, "notes_on_the_results": {"notes": ["None of the figures below is given as a value, since r²SCAN loses the gap that the crystal has in its ground state.", "Spin–orbit coupling is added to the collinear state by second variation. In r²SCAN the spin moments within atomic spheres are Cu1 ±0.55, Cu2 ±0.55, O ±0.16 μB. This calculation leaves out the U, so its moments and gap differ from the ground state's.", "The easiest direction comes out as [−0.07 0 1]. Spins along [1 0 0.47] cost 0.223 meV per magnetic atom more, and along b, the hardest, 0.277. The barrier between the first two is K = 1.83 MJ/m³, to within about 0.01 from the k-points and their smearing.", "Orbital moments within atomic spheres, in second variation, with the spins along [−0.07 0 1] and then along [1 0 0.47], and positive where parallel to the atom's spin: Cu1 0.010 and 0.048; Cu2 0.042 and 0.044; O −0.002 and −0.002 μB.", "In the calculated order, spins are parallel out to 2.87 Å, and opposed in all of the Cu1–Cu2 pairs at 2.95 Å and in all of the Cu1–Cu1 pairs at 3.08 Å. An element's sites are numbered as they come in the structure. The real crystal's pattern can be another.", "The remaining notes are on the crystal's structure and ground state.", "The crystal lies 77 meV per atom above another structure of this formula, one from the Materials Project in space group C2/c. That structure was calculated in its measured magnetic order, which our search of orders doesn't reach."]}, "run_times": {"this_property": ["r²SCAN single point with force-theorem magnetic anisotropy (8 atoms, 250 k-points, spin-polarised): 45 s on 4 vCPUs (AMD EPYC).", "r²SCAN single point with force-theorem magnetic anisotropy, 2 runs (8 atoms, 512 k-points, spin-polarised): 36 s and 82 s (4,096-point k-mesh for the non-self-consistent bands) on 16 vCPUs (AMD EPYC).", "pymatgen, Ewald sums of magnetic dipoles: 2 s on 4 vCPUs (AMD EPYC).", "Together these used 35 vCPU-minutes."]}}